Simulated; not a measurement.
{"formula": "Tb2Rh3Sn5", "space_group": "Cmc2_1", "property": "orbital make-up of the electronic states", "method": {"name": "r²SCAN, with Löwdin's projections of the states", "program": "our DFT code", "known_error": "In our tests on 61 crystals, our DFT code and VASP agreed within 0.05 eV on a centre and 1 point on a share nine times in ten, but another choice of orbitals often changes a share by 10 to 60% of itself, and typically moves a centre by 0.1 eV, or by 0.3 for an early metal's d and 0.7 for a metal's p."}, "notes": ["Our DFT code projects the states on free atoms' orbitals, made orthogonal by Löwdin's method, and our own script averages over energy, so counts and shares are approximate.", "A shell's centre is the mean energy of the middle 80% of its filled states, over all its element's atoms, and its marks are the means around their 10% and 90% points. Its count includes its share of the bonds, so a formally empty shell has one too.", "Energies are from the Fermi level, and states are counted down to −12 eV, or −17 for Tb 5d, Sn 5s and Sn 5p. A shell may have gaps between its marks, so its centre is a mean and needn't be a level. Weight in a distant band can pull a mark far out, and the centre too.", "Densities of states are of both spins, and are converged to about 5%, except beside narrow peaks and in dips. Those at the Fermi level are averaged over about 0.1 eV, so beside a steep edge they take in its tail.", "The rest of the states lies in shells that aren't named, such as most elements' outer s, or in no orbital, as between the atoms. Most metals' empty p shells aren't projected on, so their neighbours' counts and shares take in part of that weight.", "The d shell of Tb is wide enough to take in part of the neighbours' states, so its weight in the filled states and at the Fermi level can be too high.", "These states are calculated without spin–orbit coupling, which would split Sn 5p.", "The remaining notes are on the crystal's structure and ground state.", "Tb is calculated as trivalent, with its 4f electrons held in the core, so their moment and levels are left out. Its PAW file is pslibrary's, regenerated with an added f projector that was set by agreement with VASP.", "The ground state's values with spin–orbit coupling are our DFT code's without it, plus the changes that VASP finds in r²SCAN, since our DFT code can't add it with our PAW files that hold 4f electrons in the core."], "values": {"filled_shells": {"Tb 5d": {"electrons_per_atom": 2.2, "centre_eV": -2.51, "lower_mark_eV": -7.2, "upper_mark_eV": -0.4}, "Rh 4d": {"electrons_per_atom": 8.5, "centre_eV": -2.47, "lower_mark_eV": -4.2, "upper_mark_eV": -1.1}, "Sn 5s": {"electrons_per_atom": 1.3, "centre_eV": -7.7, "lower_mark_eV": -9.7, "upper_mark_eV": -3.1}, "Sn 5p": {"electrons_per_atom": 2.6, "centre_eV": -3.13, "lower_mark_eV": -6.6, "upper_mark_eV": -0.6}}, "states_at_the_fermi_level_per_eV_per_atom": 0.4, "mean_states_per_eV_per_atom_in_ranges_from_the_fermi_level": {"−1.5 to 0 eV": 0.65, "−0.3 to 0 eV": 0.5, "0 to 0.3 eV": 0.32, "0 to 1.5 eV": 0.3}, "shares_at_the_fermi_level_percent": {"Sn 5p": 37, "Rh 4d": 28, "Tb 5d": 24, "Sn 5s": 5, "the rest": 6}, "states_at_the_fermi_level_per_eV_per_atom_of_its_element": {"Tb 5d": 0.47, "Rh 4d": 0.37, "Sn 5s": 0.04, "Sn 5p": 0.29}}, "structure": {"cell": {"a": 4.414, "b": 26.386, "c": 7.22}, "sites": [["Tb", "4a", 0, 0.0246, 0], ["Tb", "4a", 0, 0.3282, 0.0212], ["Rh", "4a", 0, 0.1064, 0.7457], ["Rh", "4a", 0, 0.2776, 0.529], ["Rh", "4a", 0, 0.4494, 0.7778], ["Sn", "4a", 0, 0.0962, 0.3754], ["Sn", "4a", 0, 0.2053, 0.8145], ["Sn", "4a", 0, 0.2101, 0.2417], ["Sn", "4a", 0, 0.3799, 0.4931], ["Sn", "4a", 0, 0.4525, 0.1615]], "relaxed_in": "r²SCAN", "starting_structure": "a calculated one from the Materials Project"}, "ground_state": {"method": "r²SCAN", "program": "our DFT code", "energy_above_hull_meV_per_atom": 0, "magnetic_order_without_4f_moments": "none"}, "notes_on_the_results": {"notes": ["Within 1.5 eV of the Fermi level the density of states, per eV and atom and averaged over about 0.1 eV, is highest (0.80) at −1.45 eV. Within 1.5 eV of the Fermi level it is lowest (0.16) at +1.00 eV."]}, "run_times": {"this_property": ["Our DFT code, r²SCAN single point with density of states (20 atoms, 320 k-points, 2,025-point k-mesh for the density of states): 5.9 min on 16 vCPUs (AMD EPYC)."]}}